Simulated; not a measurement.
{"formula": "Rb2Am3O6", "space_group": "C2/m", "property": "plasma frequency and Fermi velocity", "method": {"name": "r²SCAN", "program": "The DFT code and BoltzTraP2 26.3.1", "known_error": "In our tests on 28 metals, its plasma frequencies missed the measured ones by 13% in the median and were mostly too high, most of all in the magnets Fe and FeSn, at 1.7 and 2.6 times the measured."}, "notes": ["BoltzTraP2 interpolated the bands from 784 irreducible k-points. The sums over the Fermi surface are at 300 K, without spin–orbit coupling. The plasma frequency is Drude's, unscreened. All electrons are taken to have one mean free path λ, which isn't calculated. Correlations that make electrons heavier are left out.", "In reality an actinide's 5f bands are much changed by spin–orbit coupling and by correlation, which are left out, so these figures are only a rough guide wherever those bands reach the Fermi level.", "These are the figures of the magnetic order that is given, and can change much with that order.", "The remaining notes are on the crystal's structure and ground state.", "Nearly all the compounds of Am from which the hull is built are copies of like elements' compounds, so a missing competing phase is likelier than usual.", "A partly filled 5f shell has several states in r²SCAN, and a calculation can end in one that is up to 0.1 eV per atom above the lowest, with another gap and another ranking of the magnetic orders. In our tests against measurement, r²SCAN bound trivalent americium too weakly, by about 0.8 eV for each Am atom, and tetravalent by 0.4. So it can make americium divalent where it really isn't.", "r²SCAN can give a metal moments that are too large, or that the real one lacks, and can choose the wrong order."], "caution": "Some of these results are doubtful; see the notes after them.", "structure": {"cell": {"a": 6.184, "b": 10.718, "c": 6.869, "beta": 107.34}, "sites": [["Rb", "4g", 0, 0.1671, 0], ["Am", "2c", 0, 0, 0.5], ["Am", "4h", 0, 0.3346, 0.5], ["O", "4i", 0.2709, 0, 0.3363], ["O", "8j", 0.2173, 0.1702, 0.664]], "relaxed_in": "r²SCAN", "starting_structure": "a guess, made by putting other elements into another crystal's structure, with its cell estimated from like compounds, by learned potentials and a fit to DFT's volumes"}, "values": {"plasma_frequency_eV": 1.37, "rms_fermi_velocity_1e5_m_per_s": 1.98, "resistivity_times_mean_free_path_1e-16_ohm_m2": 57.9, "lowest_plasma_frequency_eV": 0.11, "highest_plasma_frequency_eV": 1.68, "resistivity_times_mean_free_path_along_best_axis_1e-16_ohm_m2": 36.0, "resistivity_times_mean_free_path_along_worst_axis_1e-16_ohm_m2": null, "spin_polarisation_of_current_percent": 100}, "ground_state": {"method": "r²SCAN", "program": "dft", "energy_above_hull_meV_per_atom": 1, "magnetic_order": "ferromagnetic", "kind_of_order_is_decided_in_this_method": false}, "notes_on_the_results": {"notes": ["The plasma frequency is 1.68 eV along b, 1.68 along a and 0.11 normal to the ab plane, with a root mean square of 1.37.", "The resistivity times λ is 36.0 × 10⁻¹⁶ Ω m² along a, 41.8 along b and 9400 normal to the ab plane, with a harmonic mean of 57.9. A product of over 999 isn't given as a value, since it is only rough, and the k-mesh's noise can make it far too low.", "The mean plasma frequency is 1.37 eV for the majority spin and 0.00 eV for the minority spin, which add in squares. In these sums the two spins have 0.36 and 0.00 states per eV and atom. With one relaxation time, the current's spin polarisation is 100%, in favour of the majority spin.", "A plasma frequency under 0.2 eV may be mostly the k-mesh's noise.", "The remaining notes are on the crystal's structure and ground state.", "The ground state's moments on americium are the spins alone, without the orbital moments that spin–orbit coupling brings. The real moments on americium, and their order, may be quite different, or they may vanish.", "The magnetic order is undecided, since the lowest states are too close to rank with confidence.", "r²SCAN puts the filled 5f levels of americium too high and the empty ones too low, which can close a gap, and then makes its magnetic order unreliable. Such salts are usually insulators, so the real crystal may well have a gap.", "Spin–orbit coupling takes the ground state's density of states at the Fermi level from 0.34 to 0.26 per eV per atom."]}, "run_times": {"this_property": ["r²SCAN single point with band energies, 6 runs (11 atoms, 8×8×8 k-mesh, spin-polarised): from 1.7 min (bands at 114 k-points) to 3.5 min (bands at 392 k-points) on 16 vCPUs (Intel Xeon), summing to 15 min.", "BoltzTraP2, band interpolation and Boltzmann transport, 3 runs (11 atoms, 7 bands): from 4 s (114 irreducible k-points) to 5 s (784 irreducible k-points) on 4 vCPUs (AMD EPYC), summing to 14 s.", "Together these used 4.0 vCPU-hours."]}}